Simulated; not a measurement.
{"case": "Zr in place of Ti at the interface of Ti₅Si₃(10-11) on Si(001)", "method": "The results below are calculated by density functional theory, and not measured. Each follows the name of its functional. The learned potential PET-MAD relaxed 236 starting structures. From its lowest and displacements of the best, r²SCAN in our DFT code (PAW, 500 eV, Gaussian smearing of 0.1 eV) relaxed 19 to 0.02 eV/Å on a shifted 3×3 k-mesh, and gave the listed sites' values on 6×6. The slab has a dipole correction. Its two ends are held, at the distance that PET-MAD's relaxation or else the clean cell gave, unless r²SCAN's stress across it was over 0.3 GPa and so reset that. HSE06, also in our DFT code, ran on the whole cell at r²SCAN's structures. Its value is its difference from r²SCAN on 4×4, added to r²SCAN's. Taking that on 3×3 instead moves the energies and shifts that are given by up to 0.01 eV. For 3 of HSE06's sites our DFT code warned that a state with a gap or unpaired electrons might lie lower, which wasn't pursued. Band edges are the bulk crystal's in the same functional, placed in the cell by the potential at its atoms. For the lower density, only each region's lowest site, and any undistorted rival of a distorted one, were relaxed again by r²SCAN in a wider cell, with spin where they had it and values on 3×3. The meshes leave a change of under about 0.03 eV between the densities unresolved. A site has spin only where a moment is given. Nothing has spin–orbit coupling.", "check_against_measurements": "This method failed its check against measurements: r²SCAN missed 14 segregation and partition energies at silicides and germanides by 0.46 eV (root mean square), against 0.28 eV for guessing zero, though nearly all of those rest on one study each and about half weren't at equilibrium. Its shifts at the lowest site missed 22 measured changes in the effective barrier, mostly at unknown densities of dopant, by 0.26 eV, against 0.29 eV for guessing no change, and had the right sign for only 11 of the 15 that were 0.1 eV or more. No measurement tested the segregation energy from the semiconductor's interior, which site is lowest, the barriers themselves, or any value in HSE06 or at the lower density.", "numerical_checks": "In 24 cases at contacts, r²SCAN single points in VASP came within 0.08 eV of our DFT code's for one segregation energy each and any shift, and a finer k-mesh moved those by up to 0.04 eV. A longer search found no lower site for that energy but for a form of Se in Si that only a dense sheet can take. A slab thinner by a fifth moved four dopants' energies at one contact by up to 0.07 eV from the semiconductor's interior and 0.13 eV from the metal's.", "limits": "This is one ordered interface at 0 K, with one dopant atom in each cell. It has no steps, dislocations, vacancies, clusters or second phases, which can dominate a real sample, and nothing tests whether so much of the dopant would dissolve.", "interface": "Calculated figures here are r²SCAN's, unless another method is named. Ti₅Si₃ (Mn₅Si₃ type, space group P6_3/mcm, with a = 7.45 and c = 5.11 Å before straining) is laid with its (10-11) face on Si(001), and its [1 0 −1 −2] direction along the semiconductor's [1 1 0]. The semiconductor has r²SCAN's own lattice, and the contact is strained to fit it, by −6.4% along that direction and +3.4% across it. That leaves it under a mean compression of 4.1 GPa, which a relaxed film lacks. That stress raises a dopant's energy inside the contact by about 0.13 eV for each 5 Å³ that it adds, and does the opposite for one that shrinks the crystal. This orientation was picked because it fits a small cell, and needn't be the one in which a real film grows. The Si ends in a plane of 4 Si. The next plane has 2 Si and 2 Ti, and the one over it 1 Si. At the interface, 3 Si and 1 Ti lie off the contact's own sites, and are counted with it. The bonds from the semiconductor to the contact, up to 1.2 times the sum of the covalent radii, are 17 Si–Ti of 2.58 to 3.21 Å and 6 Si–Si of 2.39 to 2.49 Å. The slab has 29 Å of the semiconductor under 17 Å of the contact. The contact's far face is held on the strained crystal's sites, and is bare. The clean slab is calculated without spin, though r²SCAN would give the contact moments of up to 0.5 μB an atom. Hydrogen closes every bond of the semiconductor's far face. The learned potential PET-MAD searched over where each crystal ends and how the two lie, with single atoms of Ti and Si added or removed, and r²SCAN relaxed 10 of its lowest structures. The lowest of those was taken. Short anneals with that potential then found no lower arrangement of the same atoms. The search may have missed a lower structure, and kept only abrupt ones, so any mixing or further reaction of the two crystals is left out. The structure wasn't compared with a measured one.", "definitions": "The segregation energy is that of the cell with Zr on the lowest site found at the interface, less that with it on the lowest found in one side's interior, both in place of Ti. It is negative where the dopant prefers the interface, which reaches from about 3.8 Å under the boundary to 3.6 Å over it. The boundary is the height at which Si, below, meets Ti₅Si₃. The energies in sites count from that lowest site at the interface. Every cell is neutral and has one dopant, so in an interior too the dopants form a sheet. Its carriers can pass to the other side, 1 to 2 nm away, so that reference isn't a bulk crystal's at a set Fermi level. The shift is the doped cell's barrier for electrons less the clean cell's, from the electrostatic potential at the deep atoms of each side, so that it includes any band bending in the first 1 to 2 nm. The barrier for holes changes by as much the other way. A barrier lies between the Fermi level and a band edge of bulk Si, and is negative where the Fermi level is in that band. Zr was also tried in place of Si or as an interstitial, with DFT only where the potential put that near the lowest. Sites that replace different atoms are compared at the chemical potentials that the crystals Si and Ti₅Si₃ set.", "warnings": ["Some of these results are doubtful; see the notes after them."], "dopant_density_in_1e14_per_cm2": 1.69, "segregation_energy_eV": {"from the interior of Ti₅Si₃": {"r2SCAN": -0.31, "HSE06": -0.31}}, "electron_barrier_shift_eV": {"r2SCAN": -0.06, "HSE06": -0.07}, "lowest_site_at_the_interface": {"relaxed_in": "r2SCAN", "place": "the first atomic layer of Ti₅Si₃", "sort": "in place of Ti", "height_over_the_boundary_A": 0.4, "neighbours": "10 Si at 2.75 to 3.63 Å and 5 Ti at 2.94 to 3.77 Å", "replaces_atom": 99}, "barriers_eV": {"r2SCAN": {"clean": {"for electrons": 0.11, "for holes": 0.67}, "doped": {"for electrons": 0.05, "for holes": 0.73}}, "HSE06": {"clean": {"for electrons": 0.19, "for holes": 0.96}, "doped": {"for electrons": 0.12, "for holes": 1.03}}}, "at_a_lower_density_in_r2SCAN": {"dopant_density_in_1e14_per_cm2": 0.56, "segregation_energy_eV": {"from the interior of Ti₅Si₃": -0.32}, "electron_barrier_shift_eV": -0.02, "neighbours_at_the_interface": "10 Si at 2.76 to 3.57 Å and 5 Ti at 2.96 to 3.78 Å"}, "over_all_sorts_of_site_in_r2SCAN": {"lowest_sort": {"at the interface": "in place of Ti", "inside Si": "as an interstitial", "inside Ti₅Si₃": "in place of Ti"}, "segregation_energy_eV": {"from the interior of Si": -3.8, "from the interior of Ti₅Si₃": -0.31}, "electron_barrier_shift_eV": -0.06}, "sites": [{"relaxed_in": "r2SCAN", "place": "the interior of Si", "sort": "as an interstitial", "height_over_the_boundary_A": -15.4, "neighbours": "10 Si at 2.51 to 2.85 Å", "counts_as_the_interface": false, "energy_eV": {"r2SCAN": 3.8}}, {"relaxed_in": "r2SCAN", "place": "the first atomic layer of Ti₅Si₃", "sort": "in place of Ti", "height_over_the_boundary_A": 0.0, "neighbours": "11 Si at 2.68 to 3.16 Å and 3 Ti at 3.00 to 3.75 Å", "replaces_atom": 121, "counts_as_the_interface": true, "energy_eV": {"r2SCAN": 0.12, "HSE06": 0.1}, "electron_barrier_shift_eV": {"r2SCAN": 0.0, "HSE06": -0.01}}, {"relaxed_in": "r2SCAN", "place": "the first atomic layer of Ti₅Si₃", "sort": "in place of Ti", "height_over_the_boundary_A": 0.4, "neighbours": "10 Si at 2.75 to 3.63 Å and 5 Ti at 2.94 to 3.77 Å", "replaces_atom": 99, "counts_as_the_interface": true, "energy_eV": {"r2SCAN": 0.0, "HSE06": 0.0}, "electron_barrier_shift_eV": {"r2SCAN": -0.06, "HSE06": -0.07}}, {"relaxed_in": "r2SCAN", "place": "the third atomic layer of Ti₅Si₃", "sort": "in place of Ti", "height_over_the_boundary_A": 1.8, "neighbours": "6 Si at 2.64 to 2.89 Å and 6 Ti at 2.92 to 3.31 Å", "replaces_atom": 100, "counts_as_the_interface": true, "energy_eV": {"r2SCAN": 0.34}, "electron_barrier_shift_eV": {"r2SCAN": 0.01}}, {"relaxed_in": "r2SCAN", "place": "the fourth atomic layer of Ti₅Si₃", "sort": "in place of Ti", "height_over_the_boundary_A": 2.7, "neighbours": "9 Si at 2.59 to 3.14 Å and 7 Ti at 2.95 to 3.55 Å", "replaces_atom": 102, "counts_as_the_interface": true, "energy_eV": {"r2SCAN": 0.44}, "electron_barrier_shift_eV": {"r2SCAN": -0.02}}, {"relaxed_in": "r2SCAN", "place": "the interior of Ti₅Si₃", "sort": "in place of Ti", "height_over_the_boundary_A": 7.9, "neighbours": "5 Si at 2.63 to 2.91 Å and 10 Ti at 3.00 to 3.35 Å", "replaces_atom": 126, "counts_as_the_interface": false, "energy_eV": {"r2SCAN": 0.31, "HSE06": 0.31}}, {"relaxed_in": "r2SCAN", "place": "the interior of Ti₅Si₃", "sort": "in place of Ti", "height_over_the_boundary_A": 7.9, "neighbours": "5 Si at 2.64 to 2.90 Å and 10 Ti at 3.02 to 3.35 Å", "replaces_atom": 128, "counts_as_the_interface": false, "energy_eV": {"r2SCAN": 0.34}}], "change_in_an_electrons_potential_energy": {"about": "In r²SCAN, with the dopant on that lowest site: the median over the other atoms in slices of 4 Å, against the deep atoms of Si.", "height_over_the_boundary_A": [-29, -26, -22, -18, -14, -10, -6, -2, 2, 6, 10, 14, 17], "eV": [0.0, 0.0, 0.0, 0.0, 0.0, 0.0, -0.01, 0.02, 0.05, 0.05, 0.06, 0.06, 0.06]}, "structures": {"about": "Cartesian positions in Å, both relaxed in r²SCAN. The doped one has the lowest site at the interface, and began from PET-MAD's relaxed structure. Atoms count from 1.", "cell": [[-7.6993, 0.0, 0.0], [-3.8496, -7.6993, 0.0], [0.0, 0.0, 60.6858]], "boundary_z": 36.78, "held_atoms": [1, 2, 9, 10, 17, 18, 25, 26, 33, 34, 35, 36, 37, 38, 39, 40, 152, 154, 155, 156, 158, 159, 161, 163, 165, 166], "clean": ["Si -7.370 -7.690 7.873", "Si -7.718 -5.765 9.159", "Si -1.939 -1.915 10.518", "Si -5.753 -7.689 11.878", "Si -7.678 -3.839 13.238", "Si -7.681 -1.914 14.599", "Si -5.756 -5.763 15.960", "Si -5.756 -3.838 17.322", "Si -11.220 -7.690 7.873", "Si -3.869 -5.765 9.159", "Si -5.789 -1.915 10.518", "Si -9.603 -7.689 11.878", "Si -3.828 -3.839 13.238", "Si -3.831 -1.914 14.599", "Si -9.606 -5.763 15.961", "Si -9.606 -3.838 17.322", "Si -3.521 -3.840 7.874", "Si -3.868 -1.915 9.159", "Si -9.639 -5.764 10.518", "Si -9.603 -3.839 11.878", "Si -7.678 -7.688 13.239", "Si -7.681 -5.763 14.599", "Si -1.906 -1.913 15.960", "Si -5.756 -7.688 17.321", "Si -7.371 -3.841 7.873", "Si -7.718 -1.916 9.159", "Si -5.789 -5.764 10.518", "Si -5.753 -3.839 11.878", "Si -11.527 -7.688 13.239", "Si -3.831 -5.763 14.599", "Si -5.756 -1.914 15.960", "Si -9.606 -7.688 17.321", "H -5.897 -7.689 7.670", "H -7.937 -7.690 6.500", "H -9.746 -7.690 7.671", "H -4.087 -7.690 6.500", "H -4.086 -3.840 6.500", "H -2.047 -3.840 7.672", "H -7.940 -3.840 6.501", "H -5.898 -3.841 7.667", "Si -11.531 -7.687 18.682", "Si -3.832 -5.763 20.044", "Si -5.756 -1.911 21.406", "Si -9.607 -7.686 22.770", "Si -3.833 -3.837 24.127", "Si -3.832 -1.915 25.490", "Si -9.604 -5.758 26.847", "Si -9.605 -3.844 28.222", "Si -3.832 0.004 29.569", "Si -7.681 -7.687 18.682", "Si -7.682 -5.763 20.044", "Si -1.907 -1.912 21.405", "Si -5.757 -7.686 22.766", "Si -7.681 -3.836 24.124", "Si -7.684 -1.913 25.487", "Si -5.759 -5.756 26.855", "Si -5.761 -3.826 28.216", "Si -11.532 -7.679 29.554", "Si -7.681 -3.837 18.683", "Si -7.681 -1.912 20.044", "Si -5.757 -5.762 21.404", "Si -5.757 -3.837 22.764", "Si -11.534 -7.685 24.130", "Si -3.834 -5.759 25.492", "Si -5.760 -1.909 26.847", "Si -9.603 -7.681 28.204", "Si -3.837 -3.831 29.579", "Si -3.831 -3.837 18.683", "Si -3.832 -1.912 20.044", "Si -9.606 -5.763 21.406", "Si -9.607 -3.837 22.765", "Si -7.680 -7.686 24.131", "Si -7.680 -5.757 25.487", "Si -1.907 -1.920 26.852", "Si -5.761 -7.692 28.203", "Si -7.680 -3.838 29.588", "Si -7.665 -5.782 30.936", "Si -1.887 -1.881 32.311", "Si -5.769 -7.688 33.749", "Si -7.726 -3.942 35.062", "Si -5.734 -5.123 37.230", "Si -3.861 -5.765 30.925", "Si -5.767 -1.954 32.287", "Si -9.619 -7.684 33.563", "Si -3.773 -3.798 34.903", "Si -3.862 -1.908 36.315", "Si -3.823 -1.909 30.950", "Si -9.620 -5.745 32.238", "Si -9.561 -3.831 33.591", "Si -7.807 -7.612 35.041", "Si -7.991 -5.769 36.622", "Si -1.600 -2.732 38.166", "Si -7.683 -1.887 30.923", "Si -5.757 -5.772 32.342", "Si -5.783 -3.856 33.695", "Si -11.439 -7.677 35.043", "Si -3.586 -5.655 36.329", "Si -5.710 -2.749 37.580", "Ti -5.923 -0.002 37.319", "Ti -9.838 -5.204 38.620", "Si -4.280 -6.632 38.507", "Ti -6.950 -1.699 39.650", "Ti -6.977 -6.441 39.065", "Ti -3.228 -0.216 41.401", "Ti -7.066 -3.207 42.007", "Ti -2.264 -3.077 40.800", "Ti -5.111 -4.234 39.651", "Ti -6.117 -0.516 42.637", "Ti -3.976 -6.638 40.978", "Ti -8.840 -5.607 41.675", "Ti -3.879 -1.599 38.871", "Si -0.881 -1.214 42.049", "Si -7.761 -4.123 39.729", "Si -4.737 -2.297 41.264", "Si -1.609 -0.748 39.568", "Si -6.208 -5.552 41.608", "Si -9.262 -7.418 39.976", "Ti -3.197 -1.780 43.369", "Ti -4.127 -4.504 42.767", "Si -9.357 -3.813 43.352", "Ti -1.945 -0.217 36.853", "Si -7.708 -2.027 36.468", "Ti -7.048 -4.778 44.050", "Ti -3.245 -3.266 45.381", "Ti -7.099 -6.269 46.092", "Ti -10.037 -6.040 44.738", "Ti -5.265 -7.104 43.707", "Ti -7.967 -1.995 44.687", "Ti -5.052 -0.915 45.738", "Si -8.615 -4.232 46.104", "Si -7.943 -7.121 43.739", "Si -4.775 -5.297 45.359", "Si -2.352 -0.915 45.738", "Si -5.540 -2.733 44.109", "Ti -6.177 -3.502 46.712", "Ti -3.204 -0.066 48.112", "Ti -3.201 -4.760 47.406", "Ti -3.249 -6.252 49.436", "Ti -3.257 -1.567 50.138", "Ti -6.177 -1.327 48.790", "Ti -1.412 -2.411 47.751", "Ti -6.168 -6.483 50.765", "Ti -7.968 -5.000 48.722", "Ti -5.061 -3.911 49.795", "Ti -4.130 -7.517 46.783", "Si -8.611 -7.218 50.159", "Si -4.097 -2.416 47.760", "Si -0.926 -0.597 49.405", "Si -9.385 -6.795 47.373", "Si -2.343 -3.908 49.772", "Si -5.530 -5.725 48.144", "Ti -3.197 -3.067 52.125", "Ti -7.042 -0.075 51.419", "Ti -7.083 -1.555 53.446", "Ti -3.233 -4.564 54.147", "Ti -6.163 -4.317 52.818", "Ti -9.083 -5.424 51.832", "Ti -4.117 -0.304 52.753", "Ti -5.032 -6.909 53.796", "Ti -7.941 -2.830 50.830", "Si -4.757 -2.530 54.186", "Si -4.082 -5.433 51.849", "Si -8.607 -3.589 53.407", "Si -5.518 -2.109 51.457", "Si -10.039 -6.909 53.796", "Si -1.673 -1.033 52.164"], "doped": ["Si -7.370 -7.690 7.790", "Si -7.718 -5.765 9.076", "Si -1.940 -1.913 10.437", "Si -5.758 -7.686 11.797", "Si -7.684 -3.835 13.159", "Si -7.690 -1.909 14.520", "Si -5.767 -5.756 15.882", "Si -5.770 -3.831 17.245", "Si -11.220 -7.690 7.790", "Si -3.869 -5.765 9.076", "Si -5.790 -1.912 10.436", "Si -9.608 -7.686 11.797", "Si -3.835 -3.835 13.159", "Si -3.841 -1.909 14.520", "Si -9.616 -5.756 15.883", "Si -9.620 -3.831 17.245", "Si -3.521 -3.840 7.790", "Si -3.868 -1.915 9.076", "Si -9.640 -5.762 10.436", "Si -9.608 -3.837 11.797", "Si -7.684 -7.684 13.159", "Si -7.690 -5.759 14.520", "Si -1.917 -1.907 15.882", "Si -5.770 -7.681 17.244", "Si -7.371 -3.841 7.790", "Si -7.718 -1.916 9.076", "Si -5.790 -5.762 10.437", "Si -5.758 -3.837 11.797", "Si -11.534 -7.684 13.159", "Si -3.841 -5.759 14.520", "Si -5.767 -1.907 15.883", "Si -9.620 -7.681 17.244", "H -5.897 -7.689 7.587", "H -7.937 -7.690 6.417", "H -9.746 -7.690 7.588", "H -4.087 -7.690 6.417", "H -4.086 -3.840 6.417", "H -2.047 -3.840 7.589", "H -7.940 -3.840 6.418", "H -5.898 -3.841 7.584", "Si -11.546 -7.679 18.606", "Si -3.850 -5.754 19.969", "Si -5.776 -1.900 21.331", "Si -9.630 -7.675 22.696", "Si -3.857 -3.824 24.053", "Si -3.860 -1.901 25.417", "Si -9.633 -5.740 26.777", "Si -9.638 -3.825 28.154", "Si -3.866 0.024 29.497", "Si -7.696 -7.678 18.606", "Si -7.701 -5.754 19.968", "Si -1.927 -1.901 21.331", "Si -5.780 -7.674 22.694", "Si -7.705 -3.822 24.051", "Si -7.711 -1.900 25.416", "Si -5.788 -5.741 26.784", "Si -5.792 -3.813 28.148", "Si -11.564 -7.660 29.482", "Si -7.696 -3.829 18.607", "Si -7.700 -1.903 19.969", "Si -5.777 -5.752 21.330", "Si -5.780 -3.825 22.690", "Si -11.557 -7.672 24.059", "Si -3.861 -5.745 25.420", "Si -5.787 -1.895 26.777", "Si -9.635 -7.665 28.131", "Si -3.870 -3.816 29.515", "Si -3.847 -3.829 18.607", "Si -3.850 -1.902 19.969", "Si -9.626 -5.752 21.332", "Si -9.630 -3.826 22.692", "Si -7.705 -7.673 24.059", "Si -7.708 -5.743 25.416", "Si -1.937 -1.904 26.781", "Si -5.793 -7.675 28.132", "Si -7.713 -3.816 29.520", "Si -7.706 -5.762 30.865", "Si -1.928 -1.865 32.228", "Si -5.826 -7.670 33.658", "Si -7.765 -3.913 34.970", "Si -5.759 -5.085 37.217", "Si -3.891 -5.753 30.860", "Si -5.803 -1.921 32.231", "Si -9.652 -7.660 33.535", "Si -3.816 -3.761 34.834", "Si -3.845 -1.914 36.288", "Si -3.866 -1.888 30.878", "Si -9.653 -5.732 32.183", "Si -9.607 -3.807 33.518", "Si -7.809 -7.594 34.998", "Si -7.977 -5.682 36.576", "Si -1.552 -2.707 38.160", "Si -7.714 -1.864 30.856", "Si -5.798 -5.748 32.262", "Si -5.819 -3.832 33.618", "Si -11.527 -7.621 34.944", "Si -3.664 -5.608 36.257", "Si -5.742 -2.750 37.578", "Zr -5.898 -0.002 37.167", "Ti -9.854 -5.152 38.631", "Si -4.309 -6.581 38.472", "Ti -6.918 -1.727 39.731", "Ti -6.976 -6.445 39.039", "Ti -3.213 -0.226 41.380", "Ti -7.048 -3.218 42.017", "Ti -2.240 -3.082 40.792", "Ti -5.113 -4.225 39.643", "Ti -6.098 -0.519 42.620", "Ti -3.964 -6.646 40.946", "Ti -8.821 -5.620 41.683", "Ti -3.857 -1.633 38.858", "Si -0.859 -1.215 42.038", "Si -7.747 -4.137 39.738", "Si -4.713 -2.312 41.268", "Si -1.578 -0.741 39.544", "Si -6.192 -5.563 41.601", "Si -9.244 -7.411 39.962", "Ti -3.173 -1.785 43.360", "Ti -4.108 -4.514 42.760", "Si -9.342 -3.821 43.353", "Ti -1.948 -0.212 36.813", "Si -7.746 -2.032 36.390", "Ti -7.030 -4.783 44.051", "Ti -3.230 -3.269 45.379", "Ti -7.085 -6.273 46.088", "Ti -10.016 -6.046 44.737", "Ti -5.246 -7.108 43.698", "Ti -7.948 -1.998 44.683", "Ti -5.036 -0.919 45.737", "Si -8.601 -4.235 46.101", "Si -7.923 -7.131 43.732", "Si -4.757 -5.303 45.353", "Si -2.337 -0.918 45.731", "Si -5.519 -2.736 44.103", "Ti -6.163 -3.507 46.707", "Ti -3.194 -0.069 48.109", "Ti -3.189 -4.764 47.403", "Ti -3.241 -6.254 49.435", "Ti -3.252 -1.569 50.136", "Ti -6.169 -1.331 48.788", "Ti -1.400 -2.414 47.749", "Ti -6.163 -6.485 50.763", "Ti -7.959 -5.002 48.721", "Ti -5.055 -3.912 49.794", "Ti -4.118 -7.519 46.781", "Si -8.605 -7.220 50.158", "Si -4.087 -2.421 47.758", "Si -0.919 -0.598 49.402", "Si -9.373 -6.799 47.372", "Si -2.336 -3.909 49.771", "Si -5.520 -5.728 48.143", "Ti -3.197 -3.067 52.125", "Ti -7.039 -0.076 51.418", "Ti -7.083 -1.555 53.446", "Ti -3.233 -4.564 54.147", "Ti -6.163 -4.317 52.818", "Ti -9.079 -5.425 51.831", "Ti -4.117 -0.304 52.753", "Ti -5.032 -6.909 53.796", "Ti -7.938 -2.830 50.830", "Si -4.757 -2.530 54.186", "Si -4.079 -5.434 51.849", "Si -8.607 -3.589 53.407", "Si -5.515 -2.110 51.456", "Si -10.039 -6.909 53.796", "Si -1.673 -1.033 52.164"]}, "notes_on_the_results": {"warnings": ["In r²SCAN the fit leaves Ti₅Si₃ under a mean pressure of 4.1 GPa, which can move a misfitting dopant's energy there by tenths of an eV from a relaxed film's.", "With spin, a site in the interior of Si kept a moment, but the metal turned magnetic too. It is given without spin, and so lies somewhat too high."]}, "run_times": ["r²SCAN relaxation in our DFT code, 20 runs (166 to 167 atoms): 245 to 800 s each on 16 vCPUs (AMD EPYC, Intel Xeon).", "search of the dopant's sites with the learned potential PET-MAD (166 atoms): 510 s on 16 vCPUs (Intel Xeon).", "r²SCAN single point in our DFT code, 19 runs (2 to 167 atoms): 3 to 709 s each on 16 vCPUs (AMD EPYC).", "HSE06 single point in our DFT code, 4 runs (166 atoms): 493 to 787 s each on 60 vCPUs (AMD EPYC, Intel Xeon).", "HSE06 single point in our DFT code, 4 runs (166 atoms): 439 to 571 s each on 32 vCPUs (AMD EPYC).", "r²SCAN relaxation in our DFT code, 3 runs (498 atoms): 756 to 1,034 s each on 32 vCPUs (AMD EPYC).", "r²SCAN single point in our DFT code, 3 runs (498 atoms): 583 to 1,046 s each on 60 vCPUs (Intel Xeon).", "r²SCAN band edges of a bulk crystal in our DFT code, 2 runs (2 atoms): 5 s each on 16 vCPUs (AMD EPYC).", "HSE06 band edges of a bulk crystal in our DFT code (2 atoms): 7 s on 16 vCPUs (AMD EPYC)."]}